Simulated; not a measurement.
{"material": "amorphous Sm₀.₉Nb₀.₁O₁.₆ on GaN", "family": "amorphous insulators on GaN and silicon carbide", "design": {"channel": "GaN", "host": "Sm", "guest": "Nb", "share": 0.1, "nitrogen": 0}, "what": "one periodic stack of partly crystallised Sm₀.₉Nb₀.₁O₁.₆ and GaN(0001), with two interfaces", "formula": "Ga120Nb4Sm36H18N120O73", "method": "Quenched from the melt with the learned potential PET-MAD, and partly relaxed in r²SCAN (our DFT code) with the channel's inner planes held. The barriers use this stack's line-up, HSE06 edges for the channel, and dielectric-dependent PBE0 edges for the vibrating glass. The channel is two mirrored halves, whose backs are capped with hydrogen and face each other across a gap.", "check_against_measurements": {"summary": "Barriers for holes were compared with 18 photoemission values from three groups, mostly of simple oxides on GaN. A change of insulator within one group's values was 0.63 eV off, against 1.03 eV for predicting no change, but among the metal oxides alone it was hardly better than predicting no change. Barriers for electrons failed the same check (1.6 eV off, no better than no change), and oxynitrides, the interface's own dipole and the other properties are unchecked.", "properties": {"barrier for holes": {"bar": "missed, with an error in a change of 0.63 eV, where 0.5 was allowed and predicting no change gives 1.03", "least_change_taken_as_resolved": "0.65 eV"}}, "failed": {"barrier for electrons": "an error in a change of 1.63 eV, against a bar of 0.50 and 1.60 for predicting no change"}}, "known_limit": "Against 12 measured cases on GaN and SiC, ten of this method's conduction edges were within about 0.8 eV, as often high as low. MgO's was about 3 eV too low, and that of an oxide of Al and Ti 1.5 eV too high. So a change in the barrier for electrons between insulators was no better than predicting none. Where our DFT code holds a lanthanide's 4f shell in the core, it uses pslibrary's PAW files with an added f projector. That projector was set by agreement with VASP, so a repeat in VASP isn't wholly independent.", "caveats": ["The learned potential treated Sm as Y. DFT has Sm with its 4f shell in the core, so the edges leave out any 4f levels.", "By our own rule, a cell is partly crystallised if its cations' strongest Bragg peak is over half a perfect crystal's. Glassy ones have 0.15 to 0.4 of it, and some lie between.", "The hybrid's gaps of these glasses can miss those of real films by about 2 eV either way. Silica's is 9.9 eV against a measured 8.9 (Afanas'ev and Stesmans, 2000), and MgO's barriers on GaN are 2.3 eV for holes and 0.1 for electrons, against a measured 1.2 and 2.8 (Supardan and colleagues, 2019)."], "quench_ps": 13.8, "partly_crystallised": true, "strongest_bragg_peak_of_the_cations": 0.507, "barriers_ev": {"electrons": 0.673, "holes": 1.563}, "r2scan_gap_at_one_k_point_ev": 2.399, "largest_force_left_ev_angstrom": 0.035, "structure_from_learned_potential": {"lattice_angstrom": [[9.567, 5.524, 0.0], [-9.567, 5.524, 0.0], [0.0, 0.0, 45.634]], "sites_fractional": [["Ga", 0.9961, 0.5034, 0.6125], ["Ga", 0.1692, 0.8374, 0.6161], ["Ga", 0.0009, 0.9953, 0.6155], ["Ga", 0.1614, 0.3333, 0.6132], ["Ga", 0.3255, 0.6646, 0.617], ["Ga", 0.3319, 0.1712, 0.6157], ["Ga", 0.493, 0.4995, 0.6167], ["Ga", 0.67, 0.833, 0.6166], ["Ga", 0.5008, 0.0038, 0.6159], ["Ga", 0.6639, 0.3364, 0.6147], ["Ga", 0.8299, 0.6676, 0.6127], ["Ga", 0.8356, 0.1656, 0.6136], ["N", 0.1663, 0.6697, 0.6008], ["N", 0.3355, 0.0052, 0.6014], ["N", 0.1638, 0.1678, 0.6012], ["N", 0.3287, 0.5016, 0.6015], ["N", 0.4971, 0.8319, 0.6035], ["N", 0.4974, 0.336, 0.6009], ["N", 0.6595, 0.6647, 0.6007], ["N", 0.8339, 0.9973, 0.6006], ["N", 0.667, 0.1686, 0.6013], ["N", 0.8297, 0.4996, 0.5997], ["N", 0.0016, 0.8314, 0.6], ["N", 0.9981, 0.3362, 0.5999], ["Ga", 0.1675, 0.6679, 0.5581], ["Ga", 0.3336, 0.0007, 0.5586], ["Ga", 0.1663, 0.1663, 0.5582], ["Ga", 0.3336, 0.5009, 0.5584], ["Ga", 0.4997, 0.8329, 0.5593], ["Ga", 0.4995, 0.3338, 0.5584], ["Ga", 0.6651, 0.6664, 0.5582], ["Ga", 0.8335, 0.9989, 0.5582], ["Ga", 0.6664, 0.1668, 0.5583], ["Ga", 0.8325, 0.4997, 0.5574], ["Ga", 0.0008, 0.8333, 0.5579], ["Ga", 0.9998, 0.3335, 0.5574], ["N", 0.0, 0.5, 0.5439], ["N", 0.1667, 0.8333, 0.5439], ["N", 0.0, 0.0, 0.5439], ["N", 0.1667, 0.3333, 0.5439], ["N", 0.3333, 0.6667, 0.5439], ["N", 0.3333, 0.1667, 0.5439], ["N", 0.5, 0.5, 0.5439], ["N", 0.6667, 0.8333, 0.5439], ["N", 0.5, 0.0, 0.5439], ["N", 0.6667, 0.3333, 0.5439], ["N", 0.8333, 0.6667, 0.5439], ["N", 0.8333, 0.1667, 0.5439], ["Ga", 0.0, 0.5, 0.501], ["Ga", 0.1667, 0.8333, 0.501], ["Ga", 0.0, 0.0, 0.501], ["Ga", 0.1667, 0.3333, 0.501], ["Ga", 0.3333, 0.6667, 0.501], ["Ga", 0.3333, 0.1667, 0.501], ["Ga", 0.5, 0.5, 0.501], ["Ga", 0.6667, 0.8333, 0.501], ["Ga", 0.5, 0.0, 0.501], ["Ga", 0.6667, 0.3333, 0.501], ["Ga", 0.8333, 0.6667, 0.501], ["Ga", 0.8333, 0.1667, 0.501], ["N", 0.1667, 0.6667, 0.487], ["N", 0.3333, 1.0, 0.487], ["N", 0.1667, 0.1667, 0.487], ["N", 0.3333, 0.5, 0.487], ["N", 0.5, 0.8333, 0.487], ["N", 0.5, 0.3333, 0.487], ["N", 0.6667, 0.6667, 0.487], ["N", 0.8333, 1.0, 0.487], ["N", 0.6667, 0.1667, 0.487], ["N", 0.8333, 0.5, 0.487], ["N", 0.0, 0.8333, 0.487], ["N", 1.0, 0.3333, 0.487], ["Ga", 0.1667, 0.6667, 0.4441], ["Ga", 0.3333, 1.0, 0.4441], ["Ga", 0.1667, 0.1667, 0.4441], ["Ga", 0.3333, 0.5, 0.4441], ["Ga", 0.5, 0.8333, 0.4441], ["Ga", 0.5, 0.3333, 0.4441], ["Ga", 0.6667, 0.6667, 0.4441], ["Ga", 0.8333, 1.0, 0.4441], ["Ga", 0.6667, 0.1667, 0.4441], ["Ga", 0.8333, 0.5, 0.4441], ["Ga", 0.0, 0.8333, 0.4441], ["Ga", 1.0, 0.3333, 0.4441], ["N", 0.0, 0.5, 0.4301], ["N", 0.1667, 0.8333, 0.4301], ["N", 0.0, 0.0, 0.4301], ["N", 0.1667, 0.3333, 0.4301], ["N", 0.3333, 0.6667, 0.4301], ["N", 0.3333, 0.1667, 0.4301], ["N", 0.5, 0.5, 0.4301], ["N", 0.6667, 0.8333, 0.4301], ["N", 0.5, 0.0, 0.4301], ["N", 0.6667, 0.3333, 0.4301], ["N", 0.8333, 0.6667, 0.4301], ["N", 0.8333, 0.1667, 0.4301], ["Ga", 0.0, 0.5, 0.3872], ["Ga", 0.1667, 0.8333, 0.3872], ["Ga", 0.0, 0.0, 0.3872], ["Ga", 0.1667, 0.3333, 0.3872], ["Ga", 0.3333, 0.6667, 0.3872], ["Ga", 0.3333, 0.1667, 0.3872], ["Ga", 0.5, 0.5, 0.3872], ["Ga", 0.6667, 0.8333, 0.3872], ["Ga", 0.5, 0.0, 0.3872], ["Ga", 0.6667, 0.3333, 0.3872], ["Ga", 0.8333, 0.6667, 0.3872], ["Ga", 0.8333, 0.1667, 0.3872], ["N", 0.1667, 0.6667, 0.3732], ["N", 0.3333, 1.0, 0.3732], ["N", 0.1667, 0.1667, 0.3732], ["N", 0.3333, 0.5, 0.3732], ["N", 0.5, 0.8333, 0.3732], ["N", 0.5, 0.3333, 0.3732], ["N", 0.6667, 0.6667, 0.3732], ["N", 0.8333, 1.0, 0.3732], ["N", 0.6667, 0.1667, 0.3732], ["N", 0.8333, 0.5, 0.3732], ["N", 0.0, 0.8333, 0.3732], ["N", 1.0, 0.3333, 0.3732], ["H", 0.3333, 1.0, 0.3508], ["H", 0.1667, 0.1667, 0.3508], ["H", 0.3333, 0.5, 0.3508], ["H", 0.5, 0.8333, 0.3508], ["H", 0.6667, 0.6667, 0.3508], ["H", 0.6667, 0.1667, 0.3508], ["H", 0.8333, 0.5, 0.3508], ["H", 0.0, 0.8333, 0.3508], ["H", 1.0, 0.3333, 0.3508], ["Ga", 0.9931, 0.4905, 1.0], ["Ga", 0.1625, 0.8239, 0.9969], ["Ga", 1.0, 0.9933, 0.9992], ["Ga", 0.1656, 0.3295, 0.9993], ["Ga", 0.3303, 0.6612, 0.9992], ["Ga", 0.3325, 0.1596, 0.0013], ["Ga", 0.4992, 0.4982, 0.002], ["Ga", 0.6695, 0.8299, 0.9988], ["Ga", 0.4986, 0.9953, 0.0008], ["Ga", 0.6616, 0.3247, 0.0006], ["Ga", 0.8283, 0.6576, 0.9991], ["Ga", 0.8359, 0.1624, 0.0013], ["N", 0.1631, 0.6596, 0.013], ["N", 0.3282, 0.9896, 0.0139], ["N", 0.1646, 0.1614, 0.0135], ["N", 0.3305, 0.4967, 0.0142], ["N", 0.4994, 0.827, 0.0131], ["N", 0.4976, 0.3286, 0.0146], ["N", 0.6675, 0.6653, 0.0145], ["N", 0.8351, 0.9948, 0.0141], ["N", 0.6665, 0.1612, 0.0144], ["N", 0.8279, 0.4926, 0.0142], ["N", 0.9976, 0.8261, 0.0128], ["N", 0.0014, 0.3297, 0.0147], ["Ga", 0.1665, 0.6663, 0.0561], ["Ga", 0.332, 0.9977, 0.0566], ["Ga", 0.1659, 0.166, 0.0565], ["Ga", 0.3325, 0.4996, 0.0568], ["Ga", 0.5001, 0.832, 0.0563], ["Ga", 0.5, 0.3327, 0.0572], ["Ga", 0.6676, 0.6673, 0.0569], ["Ga", 0.8337, 0.999, 0.0567], ["Ga", 0.6668, 0.1662, 0.057], ["Ga", 0.8328, 0.4994, 0.0567], ["Ga", 0.0001, 0.8323, 0.056], ["Ga", 0.0007, 0.3334, 0.057], ["N", 0.0, 0.5, 0.0709], ["N", 0.1667, 0.8333, 0.0709], ["N", 0.0, 0.0, 0.0709], ["N", 0.1667, 0.3333, 0.0709], ["N", 0.3333, 0.6667, 0.0709], ["N", 0.3333, 0.1667, 0.0709], ["N", 0.5, 0.5, 0.0709], ["N", 0.6667, 0.8333, 0.0709], ["N", 0.5, 0.0, 0.0709], ["N", 0.6667, 0.3333, 0.0709], ["N", 0.8333, 0.6667, 0.0709], ["N", 0.8333, 0.1667, 0.0709], ["Ga", 0.0, 0.5, 0.1138], ["Ga", 0.1667, 0.8333, 0.1138], ["Ga", 0.0, 0.0, 0.1138], ["Ga", 0.1667, 0.3333, 0.1138], ["Ga", 0.3333, 0.6667, 0.1138], ["Ga", 0.3333, 0.1667, 0.1138], ["Ga", 0.5, 0.5, 0.1138], ["Ga", 0.6667, 0.8333, 0.1138], ["Ga", 0.5, 0.0, 0.1138], ["Ga", 0.6667, 0.3333, 0.1138], ["Ga", 0.8333, 0.6667, 0.1138], ["Ga", 0.8333, 0.1667, 0.1138], ["N", 0.1667, 0.6667, 0.1279], ["N", 0.3333, 1.0, 0.1279], ["N", 0.1667, 0.1667, 0.1279], ["N", 0.3333, 0.5, 0.1279], ["N", 0.5, 0.8333, 0.1279], ["N", 0.5, 0.3333, 0.1279], ["N", 0.6667, 0.6667, 0.1279], ["N", 0.8333, 1.0, 0.1279], ["N", 0.6667, 0.1667, 0.1279], ["N", 0.8333, 0.5, 0.1279], ["N", 0.0, 0.8333, 0.1279], ["N", 1.0, 0.3333, 0.1279], ["Ga", 0.1667, 0.6667, 0.1707], ["Ga", 0.3333, 1.0, 0.1707], ["Ga", 0.1667, 0.1667, 0.1707], ["Ga", 0.3333, 0.5, 0.1707], ["Ga", 0.5, 0.8333, 0.1707], ["Ga", 0.5, 0.3333, 0.1707], ["Ga", 0.6667, 0.6667, 0.1707], ["Ga", 0.8333, 1.0, 0.1707], ["Ga", 0.6667, 0.1667, 0.1707], ["Ga", 0.8333, 0.5, 0.1707], ["Ga", 0.0, 0.8333, 0.1707], ["Ga", 1.0, 0.3333, 0.1707], ["N", 0.0, 0.5, 0.1848], ["N", 0.1667, 0.8333, 0.1848], ["N", 0.0, 0.0, 0.1848], ["N", 0.1667, 0.3333, 0.1848], ["N", 0.3333, 0.6667, 0.1848], ["N", 0.3333, 0.1667, 0.1848], ["N", 0.5, 0.5, 0.1848], ["N", 0.6667, 0.8333, 0.1848], ["N", 0.5, 0.0, 0.1848], ["N", 0.6667, 0.3333, 0.1848], ["N", 0.8333, 0.6667, 0.1848], ["N", 0.8333, 0.1667, 0.1848], ["Ga", 0.0, 0.5, 0.2277], ["Ga", 0.1667, 0.8333, 0.2277], ["Ga", 0.0, 0.0, 0.2277], ["Ga", 0.1667, 0.3333, 0.2277], ["Ga", 0.3333, 0.6667, 0.2277], ["Ga", 0.3333, 0.1667, 0.2277], ["Ga", 0.5, 0.5, 0.2277], ["Ga", 0.6667, 0.8333, 0.2277], ["Ga", 0.5, 0.0, 0.2277], ["Ga", 0.6667, 0.3333, 0.2277], ["Ga", 0.8333, 0.6667, 0.2277], ["Ga", 0.8333, 0.1667, 0.2277], ["N", 0.1667, 0.6667, 0.2417], ["N", 0.3333, 1.0, 0.2417], ["N", 0.1667, 0.1667, 0.2417], ["N", 0.3333, 0.5, 0.2417], ["N", 0.5, 0.8333, 0.2417], ["N", 0.5, 0.3333, 0.2417], ["N", 0.6667, 0.6667, 0.2417], ["N", 0.8333, 1.0, 0.2417], ["N", 0.6667, 0.1667, 0.2417], ["N", 0.8333, 0.5, 0.2417], ["N", 0.0, 0.8333, 0.2417], ["N", 1.0, 0.3333, 0.2417], ["H", 0.3333, 1.0, 0.264], ["H", 0.1667, 0.1667, 0.264], ["H", 0.3333, 0.5, 0.264], ["H", 0.5, 0.8333, 0.264], ["H", 0.6667, 0.6667, 0.264], ["H", 0.6667, 0.1667, 0.264], ["H", 0.8333, 0.5, 0.264], ["H", 0.0, 0.8333, 0.264], ["H", 1.0, 0.3333, 0.264], ["Sm", 0.3689, 0.9572, 0.8105], ["O", 0.6641, 0.3449, 0.6553], ["O", 0.5868, 0.8361, 0.8534], ["O", 0.9231, 0.8874, 0.7118], ["O", 0.6468, 0.3799, 0.835], ["Sm", 0.4439, 0.5924, 0.7449], ["Sm", 0.452, 0.286, 0.866], ["O", 0.3263, 0.6582, 0.957], ["O", 0.822, 0.2646, 0.8537], ["O", 0.0089, 0.5162, 0.6537], ["O", 0.482, 0.5053, 0.8414], ["O", 0.1091, 0.8854, 0.8456], ["Sm", 0.9667, 0.79, 0.9306], ["O", 0.2201, 0.5214, 0.8978], ["O", 0.4691, 0.4858, 0.657], ["Sm", 0.5114, 0.839, 0.9339], ["Sm", 0.0958, 0.0181, 0.7378], ["O", 0.4115, 0.0265, 0.764], ["O", 0.5111, 0.6693, 0.9033], ["O", 0.0065, 0.9719, 0.6547], ["O", 0.6123, 0.2603, 0.8982], ["O", 0.6992, 0.0242, 0.7045], ["Sm", 0.6302, 0.4653, 0.9345], ["Sm", 0.6147, 0.0455, 0.7452], ["O", 0.2451, 0.2116, 0.8461], ["Sm", 0.6561, 0.5119, 0.6793], ["O", 0.1889, 0.8508, 0.656], ["O", 0.6066, 0.0614, 0.815], ["O", 0.3962, 0.7784, 0.7934], ["O", 0.8161, 0.6618, 0.6521], ["O", 0.584, 0.65, 0.7859], ["Sm", 0.7995, 0.2855, 0.934], ["Sm", 0.8323, 0.4814, 0.8672], ["Sm", 0.3407, 0.0331, 0.683], ["O", 0.0724, 0.722, 0.8958], ["Sm", 0.1651, 0.5935, 0.8036], ["O", 0.967, 0.4652, 0.9602], ["Sm", 0.9671, 0.75, 0.808], ["O", 0.6857, 0.0452, 0.9102], ["O", 0.1277, 0.1911, 0.7752], ["Nb", 0.2303, 0.8683, 0.8757], ["O", 0.3262, 0.1825, 0.656], ["Nb", 0.939, 0.0814, 0.7919], ["O", 0.8822, 0.8844, 0.8967], ["O", 0.5481, 0.1565, 0.711], ["Nb", 0.6282, 0.5245, 0.8075], ["O", 0.1983, 0.4633, 0.8368], ["O", 0.6851, 0.851, 0.9583], ["Sm", 0.4847, 0.2544, 0.7456], ["Nb", 0.1268, 0.482, 0.6767], ["Sm", 0.8749, 0.4871, 0.7422], ["O", 0.9686, 0.3909, 0.7067], ["Sm", 0.6054, 0.8481, 0.8064], ["O", 0.1747, 0.8733, 0.7167], ["Sm", 0.2998, 0.3189, 0.6878], ["O", 0.7524, 0.5827, 0.8966], ["O", 0.7601, 0.9946, 0.7734], ["O", 0.7068, 0.2781, 0.7595], ["O", 0.3001, 0.6501, 0.6599], ["O", 0.1847, 0.3311, 0.9589], ["Sm", 0.7736, 0.2948, 0.8073], ["O", 0.4732, 0.3597, 0.7888], ["Sm", 0.6961, 0.7248, 0.8751], ["Sm", 0.8486, 0.0162, 0.9309], ["Sm", 0.5121, 0.835, 0.6796], ["O", 0.4977, 0.9938, 0.9605], ["Sm", 0.189, 0.1669, 0.9339], ["O", 0.6418, 0.3032, 0.9595], ["Sm", 0.2625, 0.7956, 0.7475], ["O", 0.0071, 0.9864, 0.9569], ["O", 0.9177, 0.0549, 0.8319], ["O", 0.7809, 0.55, 0.7834], ["Sm", 0.9912, 0.781, 0.6813], ["O", 0.7695, 0.6768, 0.8339], ["O", 0.1353, 0.7901, 0.9568], ["O", 0.3732, 0.8843, 0.9036], ["O", 0.2729, 0.7628, 0.8479], ["O", 0.2098, 0.017, 0.9007], ["O", 0.0384, 0.1781, 0.8995], ["O", 0.4537, 0.795, 0.7287], ["O", 0.9432, 0.4312, 0.9011], ["Sm", 0.0899, 0.3501, 0.7444], ["O", 0.1511, 0.352, 0.6557], ["Sm", 0.4406, 0.0972, 0.929], ["O", 0.5124, 0.0129, 0.6574], ["Sm", 0.0413, 0.3447, 0.8726], ["O", 0.0874, 0.5666, 0.7568], ["O", 0.9677, 0.9256, 0.7826], ["Sm", 0.6229, 0.074, 0.866], ["O", 0.4073, 0.0557, 0.8568], ["O", 0.8117, 0.6376, 0.9587], ["O", 0.6782, 0.8399, 0.6572], ["O", 0.2537, 0.4886, 0.7104], ["O", 0.2716, 0.4845, 0.774], ["Sm", 0.3733, 0.6354, 0.8632], ["Sm", 0.351, 0.4938, 0.932], ["O", 0.4981, 0.4486, 0.7206], ["Sm", 0.8853, 0.0234, 0.6835], ["O", 0.8568, 0.1672, 0.9614], ["Sm", 0.0601, 0.0381, 0.8657], ["O", 0.4001, 0.3346, 0.9106], ["O", 0.3322, 0.1444, 0.9613], ["O", 0.8386, 0.5829, 0.7081], ["O", 0.8538, 0.1687, 0.6533], ["O", 0.3027, 0.1612, 0.7179], ["O", 0.9475, 0.268, 0.7874], ["Sm", 0.1231, 0.6062, 0.931], ["O", 0.9601, 0.5391, 0.8252], ["Sm", 0.2841, 0.353, 0.8095], ["Sm", 0.7228, 0.2143, 0.6793], ["O", 0.0682, 0.1844, 0.7136], ["O", 0.1653, 0.799, 0.7899], ["O", 0.507, 0.5137, 0.9623]]}, "structure_after_r2scan": {"lattice_angstrom": [[9.567, 5.524, 0.0], [-9.567, 5.524, 0.0], [0.0, 0.0, 45.634]], "sites_fractional": [["Ga", 0.9984, 0.5055, 0.612], ["Ga", 0.1739, 0.8407, 0.6143], ["Ga", 0.0047, 0.9984, 0.6144], ["Ga", 0.1626, 0.3359, 0.6125], ["Ga", 0.3281, 0.6672, 0.6147], ["Ga", 0.3346, 0.1754, 0.614], ["Ga", 0.4946, 0.5038, 0.6147], ["Ga", 0.6756, 0.8354, 0.6153], ["Ga", 0.5043, 0.007, 0.6144], ["Ga", 0.665, 0.3368, 0.6126], ["Ga", 0.8327, 0.6696, 0.6105], ["Ga", 0.837, 0.1682, 0.6124], ["N", 0.1678, 0.6714, 0.5998], ["N", 0.3391, 0.0095, 0.6004], ["N", 0.166, 0.1714, 0.6004], ["N", 0.329, 0.503, 0.6002], ["N", 0.5012, 0.8341, 0.6028], ["N", 0.4998, 0.3401, 0.5998], ["N", 0.6622, 0.6671, 0.5994], ["N", 0.8379, 0.0007, 0.6], ["N", 0.6696, 0.1706, 0.5999], ["N", 0.8324, 0.5011, 0.5989], ["N", 0.0052, 0.8346, 0.5991], ["N", 0.0004, 0.3393, 0.5992], ["Ga", 0.1672, 0.6678, 0.5576], ["Ga", 0.3342, 0.0014, 0.558], ["Ga", 0.1664, 0.1669, 0.5578], ["Ga", 0.3332, 0.5006, 0.5577], ["Ga", 0.5004, 0.8332, 0.5589], ["Ga", 0.4998, 0.3344, 0.5577], ["Ga", 0.6652, 0.6666, 0.5575], ["Ga", 0.834, 0.9994, 0.5578], ["Ga", 0.6668, 0.167, 0.5576], ["Ga", 0.8332, 0.4998, 0.5569], ["Ga", 0.0014, 0.834, 0.5573], ["Ga", 0.0002, 0.3341, 0.557], ["N", 0.0, 0.5, 0.5439], ["N", 0.1667, 0.8333, 0.5439], ["N", 0.0, 0.0, 0.5439], ["N", 0.1667, 0.3333, 0.5439], ["N", 0.3333, 0.6667, 0.5439], ["N", 0.3333, 0.1667, 0.5439], ["N", 0.5, 0.5, 0.5439], ["N", 0.6667, 0.8333, 0.5439], ["N", 0.5, 0.0, 0.5439], ["N", 0.6667, 0.3333, 0.5439], ["N", 0.8333, 0.6667, 0.5439], ["N", 0.8333, 0.1667, 0.5439], ["Ga", 0.0, 0.5, 0.501], ["Ga", 0.1667, 0.8333, 0.501], ["Ga", 0.0, 0.0, 0.501], ["Ga", 0.1667, 0.3333, 0.501], ["Ga", 0.3333, 0.6667, 0.501], ["Ga", 0.3333, 0.1667, 0.501], ["Ga", 0.5, 0.5, 0.501], ["Ga", 0.6667, 0.8333, 0.501], ["Ga", 0.5, 0.0, 0.501], ["Ga", 0.6667, 0.3333, 0.501], ["Ga", 0.8333, 0.6667, 0.501], ["Ga", 0.8333, 0.1667, 0.501], ["N", 0.1667, 0.6667, 0.487], ["N", 0.3333, 1.0, 0.487], ["N", 0.1667, 0.1667, 0.487], ["N", 0.3333, 0.5, 0.487], ["N", 0.5, 0.8333, 0.487], ["N", 0.5, 0.3333, 0.487], ["N", 0.6667, 0.6667, 0.487], ["N", 0.8333, 1.0, 0.487], ["N", 0.6667, 0.1667, 0.487], ["N", 0.8333, 0.5, 0.487], ["N", 0.0, 0.8333, 0.487], ["N", 1.0, 0.3333, 0.487], ["Ga", 0.1667, 0.6667, 0.4441], ["Ga", 0.3333, 1.0, 0.4441], ["Ga", 0.1667, 0.1667, 0.4441], ["Ga", 0.3333, 0.5, 0.4441], ["Ga", 0.5, 0.8333, 0.4441], ["Ga", 0.5, 0.3333, 0.4441], ["Ga", 0.6667, 0.6667, 0.4441], ["Ga", 0.8333, 1.0, 0.4441], ["Ga", 0.6667, 0.1667, 0.4441], ["Ga", 0.8333, 0.5, 0.4441], ["Ga", 0.0, 0.8333, 0.4441], ["Ga", 1.0, 0.3333, 0.4441], ["N", 0.0, 0.5, 0.4301], ["N", 0.1667, 0.8333, 0.4301], ["N", 0.0, 0.0, 0.4301], ["N", 0.1667, 0.3333, 0.4301], ["N", 0.3333, 0.6667, 0.4301], ["N", 0.3333, 0.1667, 0.4301], ["N", 0.5, 0.5, 0.4301], ["N", 0.6667, 0.8333, 0.4301], ["N", 0.5, 0.0, 0.4301], ["N", 0.6667, 0.3333, 0.4301], ["N", 0.8333, 0.6667, 0.4301], ["N", 0.8333, 0.1667, 0.4301], ["Ga", 0.0, 0.5, 0.3872], ["Ga", 0.1667, 0.8333, 0.3872], ["Ga", 0.0, 0.0, 0.3872], ["Ga", 0.1667, 0.3333, 0.3872], ["Ga", 0.3333, 0.6667, 0.3872], ["Ga", 0.3333, 0.1667, 0.3872], ["Ga", 0.5, 0.5, 0.3872], ["Ga", 0.6667, 0.8333, 0.3872], ["Ga", 0.5, 0.0, 0.3872], ["Ga", 0.6667, 0.3333, 0.3872], ["Ga", 0.8333, 0.6667, 0.3872], ["Ga", 0.8333, 0.1667, 0.3872], ["N", 0.1667, 0.6667, 0.3732], ["N", 0.3333, 1.0, 0.3732], ["N", 0.1667, 0.1667, 0.3732], ["N", 0.3333, 0.5, 0.3732], ["N", 0.5, 0.8333, 0.3732], ["N", 0.5, 0.3333, 0.3732], ["N", 0.6667, 0.6667, 0.3732], ["N", 0.8333, 1.0, 0.3732], ["N", 0.6667, 0.1667, 0.3732], ["N", 0.8333, 0.5, 0.3732], ["N", 0.0, 0.8333, 0.3732], ["N", 1.0, 0.3333, 0.3732], ["H", 0.3333, 1.0, 0.3508], ["H", 0.1667, 0.1667, 0.3508], ["H", 0.3333, 0.5, 0.3508], ["H", 0.5, 0.8333, 0.3508], ["H", 0.6667, 0.6667, 0.3508], ["H", 0.6667, 0.1667, 0.3508], ["H", 0.8333, 0.5, 0.3508], ["H", 0.0, 0.8333, 0.3508], ["H", 1.0, 0.3333, 0.3508], ["Ga", 0.9964, 0.4952, 0.0011], ["Ga", 0.165, 0.8294, 0.9979], ["Ga", 0.9987, 0.9936, 0.0011], ["Ga", 0.1644, 0.3297, 0.0012], ["Ga", 0.3298, 0.6617, 0.0009], ["Ga", 0.3357, 0.1628, 0.0026], ["Ga", 0.4996, 0.5014, 0.0033], ["Ga", 0.6715, 0.8314, 0.0007], ["Ga", 0.4981, 0.9963, 0.0023], ["Ga", 0.6632, 0.3266, 0.0017], ["Ga", 0.8295, 0.6591, 0.0017], ["Ga", 0.8361, 0.1657, 0.0032], ["N", 0.1648, 0.6645, 0.0138], ["N", 0.3293, 0.9926, 0.015], ["N", 0.1658, 0.1619, 0.0143], ["N", 0.33, 0.4972, 0.0152], ["N", 0.5004, 0.8278, 0.0139], ["N", 0.5, 0.3326, 0.0152], ["N", 0.6683, 0.6668, 0.0158], ["N", 0.8356, 0.9977, 0.0152], ["N", 0.666, 0.1625, 0.0153], ["N", 0.8296, 0.4931, 0.0152], ["N", 0.999, 0.8276, 0.014], ["N", 0.0023, 0.3334, 0.0157], ["Ga", 0.1664, 0.667, 0.0565], ["Ga", 0.3319, 0.9981, 0.0572], ["Ga", 0.1662, 0.1661, 0.057], ["Ga", 0.3324, 0.4998, 0.0574], ["Ga", 0.5002, 0.8322, 0.0568], ["Ga", 0.5004, 0.3334, 0.0576], ["Ga", 0.6675, 0.6675, 0.0577], ["Ga", 0.8337, 0.9994, 0.0574], ["Ga", 0.6666, 0.1664, 0.0576], ["Ga", 0.833, 0.4992, 0.0573], ["Ga", 0.0005, 0.8326, 0.0567], ["Ga", 0.001, 0.3342, 0.0576], ["N", 0.0, 0.5, 0.0709], ["N", 0.1667, 0.8333, 0.0709], ["N", 0.0, 0.0, 0.0709], ["N", 0.1667, 0.3333, 0.0709], ["N", 0.3333, 0.6667, 0.0709], ["N", 0.3333, 0.1667, 0.0709], ["N", 0.5, 0.5, 0.0709], ["N", 0.6667, 0.8333, 0.0709], ["N", 0.5, 0.0, 0.0709], ["N", 0.6667, 0.3333, 0.0709], ["N", 0.8333, 0.6667, 0.0709], ["N", 0.8333, 0.1667, 0.0709], ["Ga", 0.0, 0.5, 0.1138], ["Ga", 0.1667, 0.8333, 0.1138], ["Ga", 0.0, 0.0, 0.1138], ["Ga", 0.1667, 0.3333, 0.1138], ["Ga", 0.3333, 0.6667, 0.1138], ["Ga", 0.3333, 0.1667, 0.1138], ["Ga", 0.5, 0.5, 0.1138], ["Ga", 0.6667, 0.8333, 0.1138], ["Ga", 0.5, 0.0, 0.1138], ["Ga", 0.6667, 0.3333, 0.1138], ["Ga", 0.8333, 0.6667, 0.1138], ["Ga", 0.8333, 0.1667, 0.1138], ["N", 0.1667, 0.6667, 0.1279], ["N", 0.3333, 1.0, 0.1279], ["N", 0.1667, 0.1667, 0.1279], ["N", 0.3333, 0.5, 0.1279], ["N", 0.5, 0.8333, 0.1279], ["N", 0.5, 0.3333, 0.1279], ["N", 0.6667, 0.6667, 0.1279], ["N", 0.8333, 1.0, 0.1279], ["N", 0.6667, 0.1667, 0.1279], ["N", 0.8333, 0.5, 0.1279], ["N", 0.0, 0.8333, 0.1279], ["N", 1.0, 0.3333, 0.1279], ["Ga", 0.1667, 0.6667, 0.1707], ["Ga", 0.3333, 1.0, 0.1707], ["Ga", 0.1667, 0.1667, 0.1707], ["Ga", 0.3333, 0.5, 0.1707], ["Ga", 0.5, 0.8333, 0.1707], ["Ga", 0.5, 0.3333, 0.1707], ["Ga", 0.6667, 0.6667, 0.1707], ["Ga", 0.8333, 1.0, 0.1707], ["Ga", 0.6667, 0.1667, 0.1707], ["Ga", 0.8333, 0.5, 0.1707], ["Ga", 0.0, 0.8333, 0.1707], ["Ga", 1.0, 0.3333, 0.1707], ["N", 0.0, 0.5, 0.1848], ["N", 0.1667, 0.8333, 0.1848], ["N", 0.0, 0.0, 0.1848], ["N", 0.1667, 0.3333, 0.1848], ["N", 0.3333, 0.6667, 0.1848], ["N", 0.3333, 0.1667, 0.1848], ["N", 0.5, 0.5, 0.1848], ["N", 0.6667, 0.8333, 0.1848], ["N", 0.5, 0.0, 0.1848], ["N", 0.6667, 0.3333, 0.1848], ["N", 0.8333, 0.6667, 0.1848], ["N", 0.8333, 0.1667, 0.1848], ["Ga", 0.0, 0.5, 0.2277], ["Ga", 0.1667, 0.8333, 0.2277], ["Ga", 0.0, 0.0, 0.2277], ["Ga", 0.1667, 0.3333, 0.2277], ["Ga", 0.3333, 0.6667, 0.2277], ["Ga", 0.3333, 0.1667, 0.2277], ["Ga", 0.5, 0.5, 0.2277], ["Ga", 0.6667, 0.8333, 0.2277], ["Ga", 0.5, 0.0, 0.2277], ["Ga", 0.6667, 0.3333, 0.2277], ["Ga", 0.8333, 0.6667, 0.2277], ["Ga", 0.8333, 0.1667, 0.2277], ["N", 0.1667, 0.6667, 0.2417], ["N", 0.3333, 1.0, 0.2417], ["N", 0.1667, 0.1667, 0.2417], ["N", 0.3333, 0.5, 0.2417], ["N", 0.5, 0.8333, 0.2417], ["N", 0.5, 0.3333, 0.2417], ["N", 0.6667, 0.6667, 0.2417], ["N", 0.8333, 1.0, 0.2417], ["N", 0.6667, 0.1667, 0.2417], ["N", 0.8333, 0.5, 0.2417], ["N", 0.0, 0.8333, 0.2417], ["N", 1.0, 0.3333, 0.2417], ["H", 0.3333, 1.0, 0.264], ["H", 0.1667, 0.1667, 0.264], ["H", 0.3333, 0.5, 0.264], ["H", 0.5, 0.8333, 0.264], ["H", 0.6667, 0.6667, 0.264], ["H", 0.6667, 0.1667, 0.264], ["H", 0.8333, 0.5, 0.264], ["H", 0.0, 0.8333, 0.264], ["H", 1.0, 0.3333, 0.264], ["Sm", 0.3792, 0.9814, 0.8092], ["O", 0.6608, 0.3442, 0.6526], ["O", 0.6079, 0.8656, 0.8553], ["O", 0.9289, 0.8861, 0.712], ["O", 0.658, 0.3876, 0.8354], ["Sm", 0.476, 0.6204, 0.7454], ["Sm", 0.4576, 0.2998, 0.867], ["O", 0.3226, 0.6564, 0.9594], ["O", 0.8402, 0.28, 0.8546], ["O", 0.0052, 0.5158, 0.6532], ["O", 0.5057, 0.5253, 0.8432], ["O", 0.1356, 0.9151, 0.8425], ["Sm", 0.9582, 0.7874, 0.9316], ["O", 0.2319, 0.5402, 0.8978], ["O", 0.4703, 0.5057, 0.6546], ["Sm", 0.5119, 0.8328, 0.9366], ["Sm", 0.1122, 0.0225, 0.7378], ["O", 0.4182, 0.0444, 0.7614], ["O", 0.5205, 0.6688, 0.905], ["O", 0.0231, 0.9818, 0.6533], ["O", 0.6318, 0.2886, 0.8984], ["O", 0.711, 0.0407, 0.7019], ["Sm", 0.6292, 0.4703, 0.9358], ["Sm", 0.6264, 0.0578, 0.7435], ["O", 0.2378, 0.2423, 0.85], ["Sm", 0.6568, 0.5167, 0.6764], ["O", 0.2034, 0.8563, 0.6536], ["O", 0.6217, 0.0829, 0.8141], ["O", 0.4227, 0.8068, 0.7906], ["O", 0.8209, 0.6702, 0.6495], ["O", 0.6064, 0.6676, 0.7889], ["Sm", 0.8147, 0.3046, 0.9343], ["Sm", 0.8496, 0.5051, 0.8679], ["Sm", 0.3606, 0.0494, 0.6806], ["O", 0.0745, 0.7361, 0.892], ["Sm", 0.1849, 0.6141, 0.8029], ["O", 0.9797, 0.484, 0.9612], ["Sm", 0.979, 0.7664, 0.8073], ["O", 0.6745, 0.0574, 0.9138], ["O", 0.15, 0.1983, 0.7754], ["Nb", 0.2391, 0.8828, 0.8747], ["O", 0.3355, 0.198, 0.6538], ["Nb", 0.9602, 0.0984, 0.7921], ["O", 0.8903, 0.8989, 0.898], ["O", 0.5712, 0.1832, 0.7094], ["Nb", 0.6391, 0.5333, 0.8104], ["O", 0.2275, 0.4945, 0.837], ["O", 0.6933, 0.8529, 0.9605], ["Sm", 0.5026, 0.275, 0.745], ["Nb", 0.1395, 0.4974, 0.6751], ["Sm", 0.8852, 0.5116, 0.7431], ["O", 0.9851, 0.4047, 0.7057], ["Sm", 0.6354, 0.8792, 0.807], ["O", 0.1895, 0.8827, 0.7139], ["Sm", 0.3076, 0.3326, 0.6871], ["O", 0.7744, 0.6062, 0.901], ["O", 0.7916, 0.0342, 0.7718], ["O", 0.7348, 0.2929, 0.7581], ["O", 0.3016, 0.6561, 0.6569], ["O", 0.1758, 0.324, 0.9612], ["Sm", 0.7984, 0.3182, 0.807], ["O", 0.4876, 0.3701, 0.7912], ["Sm", 0.7041, 0.734, 0.8755], ["Sm", 0.8492, 0.0286, 0.9321], ["Sm", 0.5231, 0.8412, 0.6767], ["O", 0.4896, 0.9887, 0.9627], ["Sm", 0.1861, 0.1563, 0.9365], ["O", 0.6459, 0.3052, 0.9609], ["Sm", 0.2781, 0.8015, 0.7447], ["O", 0.0004, 0.9831, 0.9597], ["O", 0.9056, 0.0393, 0.8307], ["O", 0.7881, 0.5602, 0.7841], ["Sm", 0.0022, 0.7845, 0.6787], ["O", 0.791, 0.6731, 0.8376], ["O", 0.1462, 0.8121, 0.9575], ["O", 0.3681, 0.867, 0.9018], ["O", 0.2864, 0.7872, 0.8445], ["O", 0.2211, 0.0241, 0.9], ["O", 0.0432, 0.1907, 0.9015], ["O", 0.4783, 0.8136, 0.7268], ["O", 0.9637, 0.4512, 0.9012], ["Sm", 0.1017, 0.3649, 0.7439], ["O", 0.1526, 0.3597, 0.6547], ["Sm", 0.4567, 0.1055, 0.9291], ["O", 0.5216, 0.0183, 0.6548], ["Sm", 0.0625, 0.3594, 0.8711], ["O", 0.0998, 0.5776, 0.7557], ["O", 0.9708, 0.9352, 0.781], ["Sm", 0.637, 0.0938, 0.8663], ["O", 0.4188, 0.0734, 0.8585], ["O", 0.8109, 0.6361, 0.962], ["O", 0.6958, 0.8452, 0.6556], ["O", 0.2655, 0.5122, 0.7089], ["O", 0.2918, 0.5069, 0.7727], ["Sm", 0.3885, 0.6686, 0.8647], ["Sm", 0.3398, 0.4842, 0.9326], ["O", 0.5115, 0.4677, 0.7197], ["Sm", 0.8987, 0.035, 0.6829], ["O", 0.8609, 0.179, 0.964], ["Sm", 0.0598, 0.0457, 0.8659], ["O", 0.403, 0.3327, 0.9126], ["O", 0.3479, 0.155, 0.9628], ["O", 0.8463, 0.5741, 0.7032], ["O", 0.8621, 0.1778, 0.6514], ["O", 0.3194, 0.1758, 0.7165], ["O", 0.9935, 0.2949, 0.7936], ["Sm", 0.1367, 0.6298, 0.9305], ["O", 0.9764, 0.5531, 0.8244], ["Sm", 0.2938, 0.3691, 0.8088], ["Sm", 0.7658, 0.2604, 0.6803], ["O", 0.0828, 0.194, 0.7133], ["O", 0.1771, 0.817, 0.7865], ["O", 0.5057, 0.5261, 0.964]]}, "definitions": "The barrier for holes is the channel's valence edge less the insulator's, and that for electrons is the insulator's conduction edge less the channel's. By our own rule, the glass's valence edge passes over one filled level for every 20 anions, which in oxides usually puts it 0.2 to 0.7 eV under the highest, and with nitrogen can put it further. Its conduction edge passes over up to as many empty levels that are spread over fewer than ten atoms.", "run_times": ["r²SCAN and HSE06 on the channel's crystal in our DFT code (4 atoms): 11 s on 16 vCPUs (Intel Xeon).", "melt, quench and vibrations of the glass with PET-MAD, 6 runs (99 atoms): 1,096 to 3,102 s each on 4 vCPUs (AMD EPYC, Intel Xeon).", "r²SCAN relaxation of the glass in our DFT code, 6 runs (99 atoms): 190 to 900 s each on 16 vCPUs (AMD EPYC, Intel Xeon).", "levels of the glass in our DFT code, once with HSE06 and twice with dielectric-dependent PBE0, 6 runs (99 atoms): 248 to 520 s each on 16 vCPUs (AMD EPYC, Intel Xeon).", "melt and quench of the insulator on the channel with PET-MAD, 10 runs (281 atoms): 1,235 to 3,147 s each on 16 vCPUs (AMD EPYC).", "r²SCAN relaxation of the stack in our DFT code, 10 runs (371 atoms): 451 to 1,126 s each on 16 vCPUs (AMD EPYC, Intel Xeon)."]}